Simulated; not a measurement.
{"formula": "Ta2VMn3", "space_group": "P4/mmm", "property": "optical response and colour of a metal", "method": {"name": "r²SCAN", "program": "dft", "known_error": "In our tests on 21 metals, its reflectance near 633 nm missed the measured one by 4 percentage points in the median, but by 19 to 28 in copper, TiN and AuAl₂, and in an earlier test by 38 in VN."}, "notes": ["The spectrum is that of independent particles, without local fields or spin–orbit coupling. The free electrons' damping isn't calculated, but taken as 0.1 eV. The transitions between bands are smeared by 0.1 eV, and their lifetimes, which would smooth peaks and dips, are left out.", "A reflectance is a flat surface's at normal incidence, and the colour is that of its mirror reflection in daylight. They and ε are means over polarisations. The film is free-standing and has that mean ε, and the sunlight is AM1.5G. The sphere is far smaller than the wavelength, and a value for a range is a mean over photon energy.", "The lowest plasmon is taken as the first energy at which ε₁ rises through zero with an ε₂ under 2, or under 5 if that zero is sharp. The strongest peak of energy loss can lie far higher. Over 8 eV ε₁ often grazes zero, so the plasmon can be many eV wide, and another zero could have counted. Its energy hasn't been tested against measurement."], "values": {"unscreened_plasma_energy_of_free_electrons_eV": 4.36, "least_unscreened_plasma_energy_over_polarisations_eV": 4.31, "polarisation_of_plasmon_and_onset": "none, as they are those of the mean ε", "lowest_plasmon_eV": 22.37, "interband_onset_eV": null, "reflectance_percent": {"450 nm": 61, "550 nm": 61, "633 nm": 63, "650 nm": 63}, "permittivity_at_633_nm": {"ε1": 12, "ε2": 45}, "interband_ε2": {"0.5 eV": 3.9, "0.75 eV": 8.7, "1 eV": 17, "1.25 eV": 28, "1.5 eV": 37, "2 eV": 44, "3 eV": 31, "5 eV": 14}, "colour_CIELAB": {"L*": 82, "a*": 2, "b*": 0, "C*": 2}, "sunlight_absorbed_by_an_opaque_piece_percent": 41, "daylight_through_a_10_nm_film_percent": 10, "width_of_hyperbolic_range_eV": 0.0, "absorption_of_a_small_sphere_in_water_um2_per_um3": {"400 to 700 nm": 7.0, "700 to 1350 nm": 2.0}, "mean_interband_ε2_from_800_to_2500_nm": 19}, "structure": {"cell": {"a": 2.989, "c": 8.956}, "sites": [["Ta", "2g", 0, 0, 0.3285], ["V", "1a", 0, 0, 0], ["Mn", "1d", 0.5, 0.5, 0.5], ["Mn", "2h", 0.5, 0.5, 0.1562]], "relaxed_in": "r²SCAN", "starting_structure": "a calculated one from the Alexandria database"}, "ground_state": {"method": "r²SCAN", "program": "dft", "energy_above_hull_meV_per_atom": 68, "magnetic_order": "none"}, "notes_on_the_results": {"notes": ["The free electrons' plasma energy is 4.36 eV (4.3 across c and 4.5 along c). The mean ε₁ first rises through zero at 0.66 eV, but with an ε₂ of 12 that is too damped to count as a plasmon. The lowest zero that is sharp, or has little loss, is the plasmon at 22.37 eV.", "Up to 8 eV, the mean ε₂ of the transitions between bands has a local peak of 45 at 1.8 eV. It is already over 1 at 0.3 eV, the lowest energy that is looked at, so no onset is given. A clear window, in which it stays under 1 just above the plasmon, is looked for only where the plasmon lies under 5 eV.", "Between 0.5 and 5 eV, a small sphere of it in water absorbs with its most prominent peak at 0.65 eV, where its cross-section for each volume is 5.7 μm² per μm³ and ε is −2.7 + 12i for the polarisation that absorbs most. By 5 eV that cross-section has risen further, to 37. The sphere's plasmon needs ε₁ near −3.5 and a small ε₂.", "From 2.79 eV to 2.94 eV, ε₁ is negative for one polarisation and positive for another. But to count as hyperbolic it has to be larger in size than ε₂ in both, and no such range is 0.05 eV wide. Within that stretch it comes nearest at 2.85 eV, where ε is −1.7 + 34i across c and 1.8 + 33i along c."]}, "run_times": {"this_property": ["r²SCAN single point with independent-particle optics (6 atoms, 726 k-points, 363-point k-mesh for the optics, 99 bands, k·p interpolation between the k-points): 58 s on 4 vCPUs (AMD EPYC)."]}}